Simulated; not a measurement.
{"formula": "Na2CaV4O12", "space_group": "P4/nbm", "property": "phonon spectrum", "method": {"name": "harmonic phonons by finite displacements in r²SCAN", "program": "The DFT code for the forces and phonopy 4.13 for the interpolation, with our own scripts for the force constants and sums", "known_error": "In our tests of r²SCAN on insulators without moments, the highest optical frequency at Γ, without any longitudinal shift, was typically 1.3% from the measured one (91 crystals) and the entropy at 298 K 1.2% (62), with nine in ten within about 6 and 4%, but one soft polar mode was 30% too low."}, "notes": ["The force constants are from frozen waves at 6 distinct wavevectors, on a superlattice that is at least 9 Å across.", "The LO–TO splitting is from Born charges and ε∞ found by perturbation theory with r²SCAN.", "The optical frequencies at Γ are without the shift of the longitudinal modes.", "On a superlattice under 10 Å across the displacements may be off by 5% or more, since it has few of the long waves on which they rest.", "The sums over the modes are given whether or not the crystal survives to each temperature, and leave out anharmonicity and thermal expansion.", "An instability between the calculated wavevectors could be missed, as could a weak one to a uniform strain.", "The Debye temperature is that of a Debye spectrum with the same mean frequency, and can lie far from the usual one, which rests on the sound waves.", "The dispersion's lines are in the reciprocal axes of the conventional cell, and run from Γ up to the wave that doubles the primitive cell. A point with * is interpolated, which is least sure for the lowest branches, and can make a real mode imaginary. At ζ = 0 the longitudinal modes have their shift for that direction. On a superlattice under 10 Å across, a low mode with * can be off by half or more, as one was in our test of HfVGe. Only the lowest and the highest modes are listed, and … stands for the rest.", "The remaining notes are on the crystal's structure and ground state.", "In a chromate or an alkali metal's vanadate, the gap in r²SCAN can be too wide, as four were by 15 to 23% in our tests."], "values": {"has_imaginary_modes": false, "highest_frequency_cm-1": 1024, "optical_frequencies_at_gamma_cm-1": [50, 91, 91, 92, 92, 93, 97, 105, 120, 121, 121, 121, 123, 123, 128, 128, 133, 133, 135, 138, 162, 163, 163, 169, 169, 173, 175, 175, 179, 181, 190, 194, 195, 200, 202, 202, 212, 212, 221, 227, 227, 231, 231, 232, 247, 247, 248, 248, 251, 255, 259, 259, 268, 271, 275, 275, 279, 285, 292, 301, 301, 303, 333, 333, 338, 346, 347, 353, 364, 366, 369, 369, 373, 373, 375, 382, 382, 387, 389, 520, 529, 560, 560, 562, 562, 600, 618, 650, 650, 792, 792, 796, 797, 797, 896, 914, 918, 924, 924, 928, 931, 937, 945, 945, 953, 953, 955, 955, 973, 984, 986], "highest_longitudinal_frequency_at_gamma_cm-1": 1017, "frequencies_at_zone_boundary_cm-1": {"X": [46, 46, 51, 51, 82, 82, 85, 85, 102, 102, 105, 105, 110, 110, 119, 119, 127, 127, 133, 133, 137, 137, 156, 156, 161, 161, 170, 170, 171, 171, 185, 185, 189, 189, 194, 194, 197, 197, 208, 208, 219, 219, 222, 222, 229, 229, 240, 240, 242, 242, 259, 259, 260, 260, 266, 266, 266, 266, 285, 285, 290, 290, 304, 304, 326, 326, 342, 342, 348, 348, 358, 358, 366, 366, 370, 370, 378, 378, 379, 379, 390, 390, 524, 524, 560, 560, 565, 565, 610, 610, 650, 650, 795, 795, 797, 797, 893, 893, 917, 917, 925, 925, 933, 933, 944, 944, 948, 948, 952, 952, 981, 981, 986, 986], "M": [53, 53, 68, 68, 77, 77, 79, 79, 106, 106, 114, 114, 114, 114, 121, 121, 126, 126, 135, 135, 137, 137, 140, 140, 154, 154, 159, 159, 169, 169, 182, 182, 191, 191, 192, 192, 205, 205, 212, 212, 215, 215, 216, 216, 230, 230, 239, 239, 252, 252, 256, 256, 270, 270, 275, 275, 278, 278, 288, 288, 293, 293, 295, 295, 328, 328, 332, 332, 342, 342, 362, 362, 367, 367, 367, 367, 369, 369, 388, 388, 391, 391, 524, 524, 554, 554, 568, 568, 618, 618, 650, 650, 754, 754, 832, 832, 882, 882, 924, 924, 924, 924, 933, 933, 943, 943, 946, 946, 949, 949, 982, 982, 986, 986], "Z": [66, 86, 86, 96, 98, 98, 102, 104, 104, 105, 112, 112, 119, 120, 120, 125, 125, 126, 132, 134, 138, 143, 143, 144, 145, 146, 161, 165, 165, 168, 168, 183, 195, 200, 201, 213, 213, 218, 218, 221, 221, 222, 222, 222, 234, 234, 236, 236, 236, 238, 243, 243, 248, 248, 260, 262, 262, 266, 275, 276, 276, 281, 281, 290, 319, 331, 335, 335, 350, 352, 363, 369, 369, 371, 375, 375, 376, 383, 383, 386, 388, 391, 514, 529, 559, 559, 560, 560, 608, 624, 650, 650, 766, 766, 773, 773, 786, 851, 918, 923, 931, 933, 937, 937, 942, 942, 961, 961, 964, 964, 972, 982, 997, 1024], "A": [68, 68, 84, 84, 90, 90, 107, 107, 110, 110, 122, 122, 125, 125, 128, 128, 131, 131, 131, 131, 141, 141, 144, 144, 152, 152, 155, 155, 172, 172, 175, 175, 195, 195, 196, 196, 205, 205, 213, 213, 222, 222, 224, 224, 225, 225, 228, 228, 238, 238, 246, 246, 255, 255, 271, 271, 275, 275, 276, 276, 276, 276, 282, 282, 326, 326, 338, 338, 342, 342, 366, 366, 369, 369, 378, 378, 382, 382, 383, 383, 388, 388, 517, 517, 555, 555, 565, 565, 620, 620, 650, 650, 744, 744, 807, 807, 813, 813, 923, 923, 925, 925, 945, 945, 947, 947, 953, 953, 954, 954, 986, 986, 1010, 1010], "R": [73, 73, 88, 88, 92, 92, 102, 102, 111, 111, 114, 114, 125, 125, 128, 128, 128, 128, 135, 135, 136, 136, 143, 143, 143, 143, 151, 151, 176, 176, 184, 184, 196, 196, 204, 204, 213, 213, 217, 217, 218, 218, 222, 222, 232, 232, 235, 235, 238, 238, 238, 238, 249, 249, 255, 255, 265, 265, 269, 269, 285, 285, 287, 287, 336, 336, 337, 337, 357, 357, 361, 361, 363, 363, 380, 380, 381, 381, 381, 381, 387, 387, 518, 518, 559, 559, 561, 561, 616, 616, 650, 650, 768, 768, 770, 770, 826, 826, 924, 924, 926, 926, 940, 940, 947, 947, 952, 952, 962, 962, 981, 981, 1012, 1012]}, "dispersion_cm-1": {"(ζ, 0, 0)": {"ζ = 0": [0, 0, 0, 50, 91, 91, 92, 92, 93, 97, 105, 120, 121, 121, 121, 123, 127, 128, 128, 133, "…", 955, 955, 973, 984, 986, 987], "ζ = 1/4*": [26, 26, 44, 52, 75, 84, 93, 93, 96, 103, 105, 110, 114, 117, 120, "…", 953, 976, 984, 985, 987], "ζ = 1/2": [46, 46, 51, 51, 82, 82, 85, 85, 102, 102, 105, 105, 110, 110, 119, 119, 127, 127, 133, 133, 137, 137, 156, 156, 161, 161, 170, 170, 171, 171, "…", 944, 944, 948, 948, 952, 952, 981, 981, 986, 986]}, "(ζ, ζ, 0)": {"ζ = 0": [0, 0, 0, 50, 91, 91, 92, 92, 93, 97, 105, 120, 121, 121, 121, 123, 127, 128, 128, 133, "…", 955, 955, 973, 984, 986, 987], "ζ = 1/4*": [34, 36, 55, 62, 74, 77, 83, 95, 96, 105, 109, 111, 113, 118, 119, "…", 952, 978, 984, 985, 987], "ζ = 1/2": [53, 53, 68, 68, 77, 77, 79, 79, 106, 106, 114, 114, 114, 114, 121, 121, 126, 126, 135, 135, 137, 137, 140, 140, 154, 154, 159, 159, 169, 169, 182, 182, "…", 943, 943, 946, 946, 949, 949, 982, 982, 986, 986]}, "(0, 0, ζ)": {"ζ = 0": [0, 0, 0, 50, 91, 91, 92, 92, 96, 97, 105, 120, 121, 121, 121, 123, 123, 128, 128, 133, 133, 135, "…", 955, 955, 973, 984, 986, 1017], "ζ = 1/4*": [52, 52, 73, 80, 83, 95, 95, 104, 104, 107, 108, 115, 115, 119, 122, 126, 128, 131, 132, 132, "…", 963, 963, 978, 983, 986, 1021], "ζ = 1/2": [66, 86, 86, 96, 98, 98, 102, 104, 104, 105, 112, 112, 119, 120, 120, 125, 125, 126, 132, 134, "…", 964, 964, 972, 982, 997, 1024]}}, "density_of_states": {"bin_width_cm-1": 100, "percent_of_modes": [7, 24, 25, 16, 0, 5, 4, 3, 2, 13, 1]}, "mean_frequency_cm-1": 387, "mean_frequency_by_element_cm-1": {"Na": 171, "Ca": 200, "V": 402, "O": 433}, "debye_temperature_of_the_mean_frequency_K": 742, "widest_gap_cm-1": 122, "branch_groups": [{"branches": 82, "range_cm-1": [0, 392], "kinetic_energy_percent": {"O": 60, "V": 19, "Na": 15}}, {"branches": 2, "range_cm-1": [514, 529], "kinetic_energy_percent": {"O": 72, "V": 27}}, {"branches": 4, "range_cm-1": [554, 568], "kinetic_energy_percent": {"O": 58, "V": 41}}, {"branches": 2, "range_cm-1": [600, 625], "kinetic_energy_percent": {"V": 54, "O": 46}}, {"branches": 2, "range_cm-1": [650, 650], "kinetic_energy_percent": {"O": 81, "V": 19}}, {"branches": 6, "range_cm-1": [744, 896], "kinetic_energy_percent": {"O": 77, "V": 23}}, {"branches": 12, "range_cm-1": [914, 965], "kinetic_energy_percent": {"O": 77, "V": 23}}, {"branches": 4, "range_cm-1": [972, 1024], "kinetic_energy_percent": {"O": 75, "V": 25}}], "zero_point_energy_meV_per_atom": 71.9, "vibrational_free_energy_meV_per_atom": {"50 K": 72, "100 K": 70, "200 K": 60, "298 K": 42, "600 K": -46, "1000 K": -218}, "vibrational_entropy_J_per_K_mol_atoms": {"50 K": 1.4, "100 K": 5.4, "200 K": 13.8, "298 K": 20.5, "600 K": 35.0, "1000 K": 47.0}, "isochoric_heat_capacity_J_per_K_mol_atoms": {"50 K": 3.2, "100 K": 8.8, "200 K": 15.2, "298 K": 18.5, "600 K": 22.6, "1000 K": 24.0}, "isochoric_specific_heat_at_298_K_J_per_g_K": 0.729, "mean_on_site_force_constant_N_per_m": {"Na": 45, "Ca": 107, "V": 778, "O": 258}, "rms_displacement_along_one_axis_at_298_K_Å": {"Na": 0.13, "Ca": 0.091, "V": 0.085, "O": 0.11}, "rms_displacement_along_one_axis_at_0_K_Å": {"Na": 0.07, "Ca": 0.049, "V": 0.041, "O": 0.064}, "rms_displacement_by_axis_at_298_K_Å": {"Na": {"c": 0.125, "perpendicular to c": 0.132}, "Ca": {"c": 0.095, "perpendicular to c": 0.089}, "V": {"c": 0.088, "perpendicular to c": 0.083}, "O": {"c": 0.11, "perpendicular to c": 0.11}}}, "structure": {"origin_choice": 2, "cell": {"a": 10.351, "c": 4.943}, "sites": [["Na", "4e", 0, 0, 0], ["Ca", "2a", 0.25, 0.25, 0], ["V", "8l", 0.527, 0.25, 0.5], ["O", "8m", 0.1291, 0.8709, 0.3502], ["O", "16n", 0.0604, 0.1834, 0.2594]], "relaxed_in": "r²SCAN", "starting_structure": "a calculated one from the Materials Project"}, "ground_state": {"method": "r²SCAN", "program": "dft", "energy_above_hull_meV_per_atom": 0, "magnetic_order": "none"}, "notes_on_the_results": {"notes": ["The zone's boundary is listed only where a wave doubles the cell. The softest mode there has 47% of its kinetic energy on O and 37% on V, and moves the atoms mostly along c."]}, "run_times": {"this_property": ["r²SCAN single point (38 atoms, 32 k-points): 27 s on 4 vCPUs (AMD EPYC).", "r²SCAN single point, 75 runs: from 14 s (38 atoms, 32 k-points) to 43 s (76 atoms, 16 k-points) on 16 vCPUs (AMD EPYC), summing to 35 min.", "r²SCAN DFPT permittivity and Born charges with their ground state (38 atoms, 24 k-points, further k-points of its own for the field's response): 23 s on 16 vCPUs (AMD EPYC).", "phonopy, phonon spectrum and thermal properties from given force constants (38 atoms): 10 s on 4 vCPUs (Intel Xeon).", "phonopy, phonon density of states from given force constants (38 atoms): 2 s on 4 vCPUs (Intel Xeon).", "phonopy, phonon dispersion from given force constants (38 atoms): 2 s on 4 vCPUs (Intel Xeon).", "Together these used 9.4 vCPU-hours."]}}